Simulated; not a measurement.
{"material": "amorphous Ta₀.₉La₀.₁O₂.₄ on 4H-SiC", "family": "amorphous insulators on GaN and silicon carbide", "design": {"channel": "4H-SiC", "host": "Ta", "guest": "La", "share": 0.1, "nitrogen": 0}, "what": "one periodic stack of amorphous Ta₀.₉La₀.₁O₂.₄ and 4H-SiC(0001), with two interfaces", "formula": "La3Ta25C120H24O79Si120", "method": "Quenched from the melt with the learned potential PET-MAD, and partly relaxed in r²SCAN with the channel's inner planes held. The barriers use this stack's line-up, HSE06 edges for the channel, and dielectric-dependent PBE0 edges for the vibrating glass. The channel is two mirrored halves, whose backs are capped with hydrogen and face each other across a gap.", "check_against_measurements": {"summary": "Barriers for holes were compared with 18 photoemission values from three groups, mostly of simple oxides on GaN. A change of insulator within one group's values was 0.63 eV off, against 1.03 eV for predicting no change, but among the metal oxides alone it was hardly better than predicting no change. Barriers for electrons failed the same check (1.6 eV off, no better than no change), and oxynitrides, the interface's own dipole and the other properties are unchecked.", "properties": {"barrier for holes": {"bar": "missed, with an error in a change of 0.63 eV, where 0.5 was allowed and predicting no change gives 1.03", "least_change_taken_as_resolved": "0.65 eV"}}, "failed": {"barrier for electrons": "an error in a change of 1.63 eV, against a bar of 0.50 and 1.60 for predicting no change"}}, "known_limit": "Against 12 measured cases on GaN and SiC, ten of this method's conduction edges were within about 0.8 eV, as often high as low. MgO's was about 3 eV too low, and that of an oxide of Al and Ti 1.5 eV too high. So a change in the barrier for electrons between insulators was no better than predicting none.", "caveats": ["By our own rule, a cell is partly crystallised if its cations' strongest Bragg peak is over half a perfect crystal's. Glassy ones have 0.15 to 0.4 of it, and some lie between.", "The hybrid's gaps of these glasses can miss those of real films by about 2 eV either way. Silica's is 9.9 eV against a measured 8.9 (Afanas'ev and Stesmans, 2000), and MgO's barriers on GaN are 2.3 eV for holes and 0.1 for electrons, against a measured 1.2 and 2.8 (Supardan and colleagues, 2019)."], "quench_ps": 13.8, "partly_crystallised": false, "strongest_bragg_peak_of_the_cations": 0.272, "barriers_ev": {"electrons": 0.711, "holes": 1.725}, "r2scan_gap_at_one_k_point_ev": 2.613, "largest_force_left_ev_angstrom": 0.078, "structure_from_learned_potential": {"lattice_angstrom": [[9.228, 5.328, 0.0], [-9.228, 5.328, 0.0], [0.0, 0.0, 45.142]], "sites_fractional": [["Si", 0.9988, 0.5008, 0.6071], ["Si", 0.1647, 0.837, 0.6075], ["Si", 0.9975, 0.998, 0.6074], ["Si", 0.1615, 0.3335, 0.6082], ["Si", 0.3333, 0.6695, 0.6081], ["Si", 0.3348, 0.169, 0.6092], ["Si", 0.4997, 0.5101, 0.6094], ["Si", 0.6655, 0.8335, 0.6052], ["Si", 0.5018, 0.0045, 0.6068], ["Si", 0.6695, 0.3356, 0.6078], ["Si", 0.8334, 0.6718, 0.6055], ["Si", 0.8318, 0.1649, 0.6067], ["C", 0.1664, 0.6694, 0.5944], ["C", 0.3329, 0.0024, 0.5938], ["C", 0.1662, 0.1673, 0.5951], ["C", 0.3297, 0.5006, 0.5942], ["C", 0.4989, 0.8351, 0.5932], ["C", 0.5005, 0.3388, 0.5954], ["C", 0.6651, 0.6679, 0.5923], ["C", 0.8333, 0.0003, 0.5929], ["C", 0.6685, 0.1689, 0.5927], ["C", 0.8338, 0.503, 0.5935], ["C", 0.0013, 0.8368, 0.592], ["C", 0.9969, 0.3331, 0.593], ["Si", 0.1667, 0.6672, 0.5518], ["Si", 0.333, 0.0006, 0.5517], ["Si", 0.1669, 0.1668, 0.5522], ["Si", 0.3326, 0.4999, 0.552], ["Si", 0.4994, 0.8335, 0.5513], ["Si", 0.4999, 0.3345, 0.5525], ["Si", 0.6659, 0.6663, 0.551], ["Si", 0.8335, 0.0001, 0.5511], ["Si", 0.6672, 0.1671, 0.5512], ["Si", 0.8332, 0.5001, 0.5515], ["Si", 0.0005, 0.8343, 0.5509], ["Si", 0.9993, 0.3332, 0.5513], ["C", 0.1667, 0.5, 0.5375], ["C", 0.3333, 0.8333, 0.5375], ["C", 0.1667, 1.0, 0.5375], ["C", 0.3333, 0.3333, 0.5375], ["C", 0.5, 0.6667, 0.5375], ["C", 0.5, 0.1667, 0.5375], ["C", 0.6667, 0.5, 0.5375], ["C", 0.8333, 0.8333, 0.5375], ["C", 0.6667, 1.0, 0.5375], ["C", 0.8333, 0.3333, 0.5375], ["C", 0.0, 0.6667, 0.5375], ["C", 0.0, 0.1667, 0.5375], ["Si", 0.1667, 0.5, 0.4955], ["Si", 0.3333, 0.8333, 0.4955], ["Si", 0.1667, 1.0, 0.4955], ["Si", 0.3333, 0.3333, 0.4955], ["Si", 0.5, 0.6667, 0.4955], ["Si", 0.5, 0.1667, 0.4955], ["Si", 0.6667, 0.5, 0.4955], ["Si", 0.8333, 0.8333, 0.4955], ["Si", 0.6667, 1.0, 0.4955], ["Si", 0.8333, 0.3333, 0.4955], ["Si", 0.0, 0.6667, 0.4955], ["Si", 0.0, 0.1667, 0.4955], ["C", 0.1667, 0.6667, 0.4815], ["C", 0.3333, 0.0, 0.4815], ["C", 0.1667, 0.1667, 0.4815], ["C", 0.3333, 0.5, 0.4815], ["C", 0.5, 0.8333, 0.4815], ["C", 0.5, 0.3333, 0.4815], ["C", 0.6667, 0.6667, 0.4815], ["C", 0.8333, 0.0, 0.4815], ["C", 0.6667, 0.1667, 0.4815], ["C", 0.8333, 0.5, 0.4815], ["C", 0.0, 0.8333, 0.4815], ["C", 0.0, 0.3333, 0.4815], ["Si", 0.1667, 0.6667, 0.4397], ["Si", 0.3333, 0.0, 0.4397], ["Si", 0.1667, 0.1667, 0.4397], ["Si", 0.3333, 0.5, 0.4397], ["Si", 0.5, 0.8333, 0.4397], ["Si", 0.5, 0.3333, 0.4397], ["Si", 0.6667, 0.6667, 0.4397], ["Si", 0.8333, 0.0, 0.4397], ["Si", 0.6667, 0.1667, 0.4397], ["Si", 0.8333, 0.5, 0.4397], ["Si", 0.0, 0.8333, 0.4397], ["Si", 0.0, 0.3333, 0.4397], ["C", 1.0, 0.5, 0.4259], ["C", 0.1667, 0.8333, 0.4259], ["C", 0.0, 0.0, 0.4259], ["C", 0.1667, 0.3333, 0.4259], ["C", 0.3333, 0.6667, 0.4259], ["C", 0.3333, 0.1667, 0.4259], ["C", 0.5, 0.5, 0.4259], ["C", 0.6667, 0.8333, 0.4259], ["C", 0.5, 1.0, 0.4259], ["C", 0.6667, 0.3333, 0.4259], ["C", 0.8333, 0.6667, 0.4259], ["C", 0.8333, 0.1667, 0.4259], ["Si", 1.0, 0.5, 0.384], ["Si", 0.1667, 0.8333, 0.384], ["Si", 0.0, 0.0, 0.384], ["Si", 0.1667, 0.3333, 0.384], ["Si", 0.3333, 0.6667, 0.384], ["Si", 0.3333, 0.1667, 0.384], ["Si", 0.5, 0.5, 0.384], ["Si", 0.6667, 0.8333, 0.384], ["Si", 0.5, 1.0, 0.384], ["Si", 0.6667, 0.3333, 0.384], ["Si", 0.8333, 0.6667, 0.384], ["Si", 0.8333, 0.1667, 0.384], ["C", 0.1667, 0.6667, 0.37], ["C", 0.3333, 0.0, 0.37], ["C", 0.1667, 0.1667, 0.37], ["C", 0.3333, 0.5, 0.37], ["C", 0.5, 0.8333, 0.37], ["C", 0.5, 0.3333, 0.37], ["C", 0.6667, 0.6667, 0.37], ["C", 0.8333, 0.0, 0.37], ["C", 0.6667, 0.1667, 0.37], ["C", 0.8333, 0.5, 0.37], ["C", 0.0, 0.8333, 0.37], ["C", 0.0, 0.3333, 0.37], ["H", 0.1667, 0.6667, 0.3463], ["H", 0.3333, 0.0, 0.3463], ["H", 0.1667, 0.1667, 0.3463], ["H", 0.3333, 0.5, 0.3463], ["H", 0.5, 0.8333, 0.3463], ["H", 0.5, 0.3333, 0.3463], ["H", 0.6667, 0.6667, 0.3463], ["H", 0.8333, 0.0, 0.3463], ["H", 0.6667, 0.1667, 0.3463], ["H", 0.8333, 0.5, 0.3463], ["H", 0.0, 0.8333, 0.3463], ["H", 0.0, 0.3333, 0.3463], ["Si", 0.0026, 0.5017, 0.9985], ["Si", 0.1684, 0.8297, 0.9991], ["Si", 0.0045, 0.0011, 0.0014], ["Si", 0.1703, 0.3379, 0.0006], ["Si", 0.3344, 0.6674, 0.0025], ["Si", 0.3311, 0.1695, 0.0009], ["Si", 0.4987, 0.5023, 0.0004], ["Si", 0.6662, 0.8371, 0.001], ["Si", 0.499, 0.0055, 0.9989], ["Si", 0.6661, 0.3327, 0.9989], ["Si", 0.8327, 0.668, 1.0], ["Si", 0.835, 0.1642, 0.9981], ["C", 0.1656, 0.6654, 0.0145], ["C", 0.3312, 0.0008, 0.0133], ["C", 0.167, 0.1695, 0.0146], ["C", 0.3346, 0.5015, 0.0155], ["C", 0.5, 0.8385, 0.0139], ["C", 0.5009, 0.3346, 0.0135], ["C", 0.6667, 0.6687, 0.0136], ["C", 0.8367, 0.0014, 0.0139], ["C", 0.6693, 0.1674, 0.0128], ["C", 0.8336, 0.5003, 0.0124], ["C", 0.002, 0.8322, 0.0133], ["C", 0.9993, 0.3333, 0.0125], ["Si", 0.1659, 0.6663, 0.056], ["Si", 0.3329, 0.9998, 0.0556], ["Si", 0.1668, 0.1673, 0.0563], ["Si", 0.3334, 0.5, 0.0565], ["Si", 0.5, 0.8349, 0.0559], ["Si", 0.5003, 0.3335, 0.0557], ["Si", 0.6667, 0.6669, 0.0558], ["Si", 0.834, 0.0008, 0.0558], ["Si", 0.6673, 0.1667, 0.0552], ["Si", 0.8333, 0.4998, 0.0552], ["Si", 0.0005, 0.8328, 0.0557], ["Si", 0.9995, 0.3332, 0.0552], ["C", 0.1667, 0.5, 0.0696], ["C", 0.3333, 0.8333, 0.0696], ["C", 0.1667, 1.0, 0.0696], ["C", 0.3333, 0.3333, 0.0696], ["C", 0.5, 0.6667, 0.0696], ["C", 0.5, 0.1667, 0.0696], ["C", 0.6667, 0.5, 0.0696], ["C", 0.8333, 0.8333, 0.0696], ["C", 0.6667, 1.0, 0.0696], ["C", 0.8333, 0.3333, 0.0696], ["C", 0.0, 0.6667, 0.0696], ["C", 0.0, 0.1667, 0.0696], ["Si", 0.1667, 0.5, 0.1116], ["Si", 0.3333, 0.8333, 0.1116], ["Si", 0.1667, 1.0, 0.1116], ["Si", 0.3333, 0.3333, 0.1116], ["Si", 0.5, 0.6667, 0.1116], ["Si", 0.5, 0.1667, 0.1116], ["Si", 0.6667, 0.5, 0.1116], ["Si", 0.8333, 0.8333, 0.1116], ["Si", 0.6667, 1.0, 0.1116], ["Si", 0.8333, 0.3333, 0.1116], ["Si", 0.0, 0.6667, 0.1116], ["Si", 0.0, 0.1667, 0.1116], ["C", 0.1667, 0.6667, 0.1255], ["C", 0.3333, 0.0, 0.1255], ["C", 0.1667, 0.1667, 0.1255], ["C", 0.3333, 0.5, 0.1255], ["C", 0.5, 0.8333, 0.1255], ["C", 0.5, 0.3333, 0.1255], ["C", 0.6667, 0.6667, 0.1255], ["C", 0.8333, 0.0, 0.1255], ["C", 0.6667, 0.1667, 0.1255], ["C", 0.8333, 0.5, 0.1255], ["C", 0.0, 0.8333, 0.1255], ["C", 0.0, 0.3333, 0.1255], ["Si", 0.1667, 0.6667, 0.1673], ["Si", 0.3333, 0.0, 0.1673], ["Si", 0.1667, 0.1667, 0.1673], ["Si", 0.3333, 0.5, 0.1673], ["Si", 0.5, 0.8333, 0.1673], ["Si", 0.5, 0.3333, 0.1673], ["Si", 0.6667, 0.6667, 0.1673], ["Si", 0.8333, 0.0, 0.1673], ["Si", 0.6667, 0.1667, 0.1673], ["Si", 0.8333, 0.5, 0.1673], ["Si", 0.0, 0.8333, 0.1673], ["Si", 0.0, 0.3333, 0.1673], ["C", 1.0, 0.5, 0.1812], ["C", 0.1667, 0.8333, 0.1812], ["C", 0.0, 0.0, 0.1812], ["C", 0.1667, 0.3333, 0.1812], ["C", 0.3333, 0.6667, 0.1812], ["C", 0.3333, 0.1667, 0.1812], ["C", 0.5, 0.5, 0.1812], ["C", 0.6667, 0.8333, 0.1812], ["C", 0.5, 1.0, 0.1812], ["C", 0.6667, 0.3333, 0.1812], ["C", 0.8333, 0.6667, 0.1812], ["C", 0.8333, 0.1667, 0.1812], ["Si", 1.0, 0.5, 0.2231], ["Si", 0.1667, 0.8333, 0.2231], ["Si", 0.0, 0.0, 0.2231], ["Si", 0.1667, 0.3333, 0.2231], ["Si", 0.3333, 0.6667, 0.2231], ["Si", 0.3333, 0.1667, 0.2231], ["Si", 0.5, 0.5, 0.2231], ["Si", 0.6667, 0.8333, 0.2231], ["Si", 0.5, 1.0, 0.2231], ["Si", 0.6667, 0.3333, 0.2231], ["Si", 0.8333, 0.6667, 0.2231], ["Si", 0.8333, 0.1667, 0.2231], ["C", 0.1667, 0.6667, 0.2371], ["C", 0.3333, 0.0, 0.2371], ["C", 0.1667, 0.1667, 0.2371], ["C", 0.3333, 0.5, 0.2371], ["C", 0.5, 0.8333, 0.2371], ["C", 0.5, 0.3333, 0.2371], ["C", 0.6667, 0.6667, 0.2371], ["C", 0.8333, 0.0, 0.2371], ["C", 0.6667, 0.1667, 0.2371], ["C", 0.8333, 0.5, 0.2371], ["C", 0.0, 0.8333, 0.2371], ["C", 0.0, 0.3333, 0.2371], ["H", 0.1667, 0.6667, 0.2608], ["H", 0.3333, 0.0, 0.2608], ["H", 0.1667, 0.1667, 0.2608], ["H", 0.3333, 0.5, 0.2608], ["H", 0.5, 0.8333, 0.2608], ["H", 0.5, 0.3333, 0.2608], ["H", 0.6667, 0.6667, 0.2608], ["H", 0.8333, 0.0, 0.2608], ["H", 0.6667, 0.1667, 0.2608], ["H", 0.8333, 0.5, 0.2608], ["H", 0.0, 0.8333, 0.2608], ["H", 0.0, 0.3333, 0.2608], ["O", 0.4805, 0.3533, 0.9181], ["Ta", 0.9952, 0.3456, 0.6696], ["O", 0.3038, 0.0481, 0.916], ["Ta", 0.4795, 0.1719, 0.9366], ["O", 0.1205, 0.4251, 0.6992], ["O", 0.0252, 0.8568, 0.8284], ["O", 0.8674, 0.787, 0.7583], ["Ta", 0.4547, 0.3934, 0.7258], ["O", 0.4807, 0.5569, 0.7006], ["O", 0.7186, 0.7783, 0.9161], ["O", 0.8293, 0.3254, 0.6962], ["O", 0.4177, 0.5304, 0.8211], ["O", 0.2749, 0.6385, 0.765], ["O", 0.637, 0.5794, 0.8709], ["Ta", 0.9902, 0.8019, 0.6707], ["O", 0.0896, 0.5695, 0.9039], ["O", 0.6756, 0.519, 0.7396], ["O", 0.014, 0.8335, 0.9132], ["Ta", 0.2304, 0.6044, 0.8705], ["O", 0.9785, 0.9795, 0.6442], ["O", 0.3251, 0.177, 0.9641], ["O", 0.9357, 0.1505, 0.6962], ["O", 0.3212, 0.2182, 0.8021], ["Ta", 0.8259, 0.6891, 0.9222], ["O", 0.8861, 0.6047, 0.6842], ["O", 0.3577, 0.8192, 0.913], ["La", 0.8672, 0.3543, 0.9233], ["O", 0.0125, 0.5083, 0.962], ["O", 0.4612, 0.5008, 0.7609], ["O", 0.485, 0.5042, 0.9646], ["O", 0.8438, 0.6956, 0.6407], ["O", 0.2424, 0.8054, 0.8626], ["O", 0.0247, 0.3799, 0.753], ["O", 0.3088, 0.5438, 0.915], ["O", 0.4344, 0.2256, 0.7455], ["O", 0.0919, 0.8317, 0.7093], ["O", 0.4122, 0.9451, 0.7563], ["O", 0.4914, 0.0321, 0.9628], ["Ta", 0.5749, 0.6649, 0.8426], ["O", 0.1528, 0.3784, 0.8025], ["O", 0.6554, 0.3197, 0.9624], ["O", 0.5816, 0.2081, 0.7924], ["O", 0.1879, 0.3495, 0.9647], ["La", 0.5264, 0.9736, 0.864], ["O", 0.4364, 0.7072, 0.8647], ["O", 0.5775, 0.3592, 0.696], ["O", 0.691, 0.6657, 0.8056], ["Ta", 0.6543, 0.6573, 0.7657], ["Ta", 0.3811, 0.1059, 0.7791], ["O", 0.1731, 0.9672, 0.7668], ["Ta", 0.7927, 0.466, 0.7114], ["Ta", 0.4884, 0.6928, 0.673], ["O", 0.1452, 0.8394, 0.6439], ["Ta", 0.7741, 0.9744, 0.9321], ["O", 0.2012, 0.2311, 0.9151], ["O", 0.7756, 0.5054, 0.909], ["O", 0.1473, 0.6014, 0.8298], ["O", 0.5101, 0.0233, 0.6425], ["Ta", 0.1636, 0.8054, 0.8246], ["O", 0.8352, 0.1508, 0.9609], ["O", 0.9823, 0.1069, 0.7603], ["Ta", 0.2607, 0.3188, 0.8304], ["O", 0.667, 0.8559, 0.9656], ["O", 0.6656, 0.8368, 0.642], ["O", 0.9994, 0.4885, 0.6434], ["O", 0.4787, 0.0693, 0.6991], ["O", 0.7529, 0.1462, 0.8367], ["O", 0.8928, 0.4092, 0.801], ["O", 0.0892, 0.7018, 0.7853], ["O", 0.5371, 0.1992, 0.8511], ["O", 0.3322, 0.6663, 0.9666], ["Ta", 0.0547, 0.247, 0.7321], ["O", 0.0209, 0.0024, 0.9651], ["O", 0.5975, 0.7969, 0.7572], ["O", 0.6407, 0.8786, 0.6922], ["O", 0.6759, 0.3229, 0.6435], ["O", 0.7588, 0.4325, 0.8533], ["Ta", 0.7204, 0.2873, 0.8233], ["O", 0.1941, 0.4237, 0.861], ["Ta", 0.0897, 0.4991, 0.7879], ["O", 0.1354, 0.3276, 0.644], ["O", 0.3484, 0.6815, 0.6445], ["O", 0.9513, 0.041, 0.9126], ["O", 0.6846, 0.8681, 0.8384], ["O", 0.2453, 0.2897, 0.7251], ["O", 0.8388, 0.1511, 0.644], ["Ta", 0.815, 0.9789, 0.6718], ["O", 0.341, 0.9595, 0.8131], ["O", 0.6114, 0.2218, 0.9047], ["O", 0.3447, 0.1631, 0.6458], ["O", 0.8307, 0.6728, 0.9633], ["O", 0.0898, 0.151, 0.8395], ["Ta", 0.3361, 0.4084, 0.9343], ["O", 0.3765, 0.7329, 0.7038], ["O", 0.4, 0.3337, 0.8606], ["O", 0.6811, 0.0266, 0.9066], ["La", 0.9169, 0.9903, 0.8108], ["Ta", 0.5083, 0.174, 0.6676], ["Ta", 0.4191, 0.7865, 0.7436], ["O", 0.9394, 0.5749, 0.7395], ["Ta", 0.123, 0.0397, 0.9281], ["O", 0.1752, 0.8134, 0.9625], ["O", 0.879, 0.8698, 0.6924], ["Ta", 0.2229, 0.6917, 0.9366], ["O", 0.5038, 0.5514, 0.6444], ["Ta", 0.5793, 0.3649, 0.8762], ["Ta", 0.0392, 0.7869, 0.7499]]}, "structure_after_r2scan": {"lattice_angstrom": [[9.228, 5.328, 0.0], [-9.228, 5.328, 0.0], [0.0, 0.0, 45.142]], "sites_fractional": [["Si", 0.9997, 0.498, 0.6072], ["Si", 0.1651, 0.8351, 0.6071], ["Si", 0.9976, 0.996, 0.6072], ["Si", 0.1631, 0.3313, 0.6075], ["Si", 0.3347, 0.6679, 0.6082], ["Si", 0.3347, 0.1684, 0.6081], ["Si", 0.5002, 0.5072, 0.6091], ["Si", 0.6661, 0.8317, 0.6054], ["Si", 0.5019, 0.0032, 0.607], ["Si", 0.6694, 0.3336, 0.6079], ["Si", 0.8338, 0.6689, 0.6058], ["Si", 0.8326, 0.163, 0.6069], ["C", 0.1673, 0.6676, 0.5946], ["C", 0.3332, 0.0009, 0.5937], ["C", 0.166, 0.1652, 0.5946], ["C", 0.3307, 0.4994, 0.5941], ["C", 0.4998, 0.8343, 0.5935], ["C", 0.5012, 0.3374, 0.595], ["C", 0.6662, 0.6665, 0.5925], ["C", 0.8333, 0.9985, 0.5929], ["C", 0.6689, 0.1671, 0.593], ["C", 0.8345, 0.5009, 0.5937], ["C", 0.0009, 0.8343, 0.5921], ["C", 0.9977, 0.3311, 0.5929], ["Si", 0.1669, 0.6668, 0.5519], ["Si", 0.3331, 0.0002, 0.5517], ["Si", 0.1667, 0.1662, 0.5519], ["Si", 0.3328, 0.4997, 0.5519], ["Si", 0.4996, 0.8334, 0.5515], ["Si", 0.5002, 0.3345, 0.5523], ["Si", 0.6662, 0.6661, 0.5511], ["Si", 0.8333, 0.9997, 0.5511], ["Si", 0.6674, 0.1668, 0.5514], ["Si", 0.8334, 0.4998, 0.5516], ["Si", 0.0004, 0.8338, 0.551], ["Si", 0.9992, 0.3328, 0.5513], ["C", 0.1667, 0.5, 0.5375], ["C", 0.3333, 0.8333, 0.5375], ["C", 0.1667, 1.0, 0.5375], ["C", 0.3333, 0.3333, 0.5375], ["C", 0.5, 0.6667, 0.5375], ["C", 0.5, 0.1667, 0.5375], ["C", 0.6667, 0.5, 0.5375], ["C", 0.8333, 0.8333, 0.5375], ["C", 0.6667, 1.0, 0.5375], ["C", 0.8333, 0.3333, 0.5375], ["C", 0.0, 0.6667, 0.5375], ["C", 0.0, 0.1667, 0.5375], ["Si", 0.1667, 0.5, 0.4955], ["Si", 0.3333, 0.8333, 0.4955], ["Si", 0.1667, 1.0, 0.4955], ["Si", 0.3333, 0.3333, 0.4955], ["Si", 0.5, 0.6667, 0.4955], ["Si", 0.5, 0.1667, 0.4955], ["Si", 0.6667, 0.5, 0.4955], ["Si", 0.8333, 0.8333, 0.4955], ["Si", 0.6667, 1.0, 0.4955], ["Si", 0.8333, 0.3333, 0.4955], ["Si", 0.0, 0.6667, 0.4955], ["Si", 0.0, 0.1667, 0.4955], ["C", 0.1667, 0.6667, 0.4815], ["C", 0.3333, 0.0, 0.4815], ["C", 0.1667, 0.1667, 0.4815], ["C", 0.3333, 0.5, 0.4815], ["C", 0.5, 0.8333, 0.4815], ["C", 0.5, 0.3333, 0.4815], ["C", 0.6667, 0.6667, 0.4815], ["C", 0.8333, 0.0, 0.4815], ["C", 0.6667, 0.1667, 0.4815], ["C", 0.8333, 0.5, 0.4815], ["C", 0.0, 0.8333, 0.4815], ["C", 0.0, 0.3333, 0.4815], ["Si", 0.1667, 0.6667, 0.4397], ["Si", 0.3333, 0.0, 0.4397], ["Si", 0.1667, 0.1667, 0.4397], ["Si", 0.3333, 0.5, 0.4397], ["Si", 0.5, 0.8333, 0.4397], ["Si", 0.5, 0.3333, 0.4397], ["Si", 0.6667, 0.6667, 0.4397], ["Si", 0.8333, 0.0, 0.4397], ["Si", 0.6667, 0.1667, 0.4397], ["Si", 0.8333, 0.5, 0.4397], ["Si", 0.0, 0.8333, 0.4397], ["Si", 0.0, 0.3333, 0.4397], ["C", 1.0, 0.5, 0.4259], ["C", 0.1667, 0.8333, 0.4259], ["C", 0.0, 0.0, 0.4259], ["C", 0.1667, 0.3333, 0.4259], ["C", 0.3333, 0.6667, 0.4259], ["C", 0.3333, 0.1667, 0.4259], ["C", 0.5, 0.5, 0.4259], ["C", 0.6667, 0.8333, 0.4259], ["C", 0.5, 1.0, 0.4259], ["C", 0.6667, 0.3333, 0.4259], ["C", 0.8333, 0.6667, 0.4259], ["C", 0.8333, 0.1667, 0.4259], ["Si", 1.0, 0.5, 0.384], ["Si", 0.1667, 0.8333, 0.384], ["Si", 0.0, 0.0, 0.384], ["Si", 0.1667, 0.3333, 0.384], ["Si", 0.3333, 0.6667, 0.384], ["Si", 0.3333, 0.1667, 0.384], ["Si", 0.5, 0.5, 0.384], ["Si", 0.6667, 0.8333, 0.384], ["Si", 0.5, 1.0, 0.384], ["Si", 0.6667, 0.3333, 0.384], ["Si", 0.8333, 0.6667, 0.384], ["Si", 0.8333, 0.1667, 0.384], ["C", 0.1667, 0.6667, 0.37], ["C", 0.3333, 0.0, 0.37], ["C", 0.1667, 0.1667, 0.37], ["C", 0.3333, 0.5, 0.37], ["C", 0.5, 0.8333, 0.37], ["C", 0.5, 0.3333, 0.37], ["C", 0.6667, 0.6667, 0.37], ["C", 0.8333, 0.0, 0.37], ["C", 0.6667, 0.1667, 0.37], ["C", 0.8333, 0.5, 0.37], ["C", 0.0, 0.8333, 0.37], ["C", 0.0, 0.3333, 0.37], ["H", 0.1667, 0.6667, 0.3463], ["H", 0.3333, 0.0, 0.3463], ["H", 0.1667, 0.1667, 0.3463], ["H", 0.3333, 0.5, 0.3463], ["H", 0.5, 0.8333, 0.3463], ["H", 0.5, 0.3333, 0.3463], ["H", 0.6667, 0.6667, 0.3463], ["H", 0.8333, 0.0, 0.3463], ["H", 0.6667, 0.1667, 0.3463], ["H", 0.8333, 0.5, 0.3463], ["H", 0.0, 0.8333, 0.3463], ["H", 0.0, 0.3333, 0.3463], ["Si", 0.0014, 0.5015, 0.9986], ["Si", 0.167, 0.8321, 0.9998], ["Si", 0.0006, 0.9984, 0.001], ["Si", 0.17, 0.3361, 0.9995], ["Si", 0.3313, 0.6651, 0.0014], ["Si", 0.3307, 0.1661, 0.0009], ["Si", 0.4988, 0.5003, 0.0003], ["Si", 0.666, 0.8348, 0.0007], ["Si", 0.4993, 0.0019, 0.9995], ["Si", 0.665, 0.3291, 0.9991], ["Si", 0.8297, 0.6637, 0.9982], ["Si", 0.8363, 0.1629, 0.9988], ["C", 0.1651, 0.6663, 0.0143], ["C", 0.3319, 0.9996, 0.0139], ["C", 0.1656, 0.1669, 0.0139], ["C", 0.3337, 0.5006, 0.0147], ["C", 0.4983, 0.8342, 0.0135], ["C", 0.4999, 0.3324, 0.0135], ["C", 0.6665, 0.6667, 0.0132], ["C", 0.8352, 0.9993, 0.0144], ["C", 0.6693, 0.165, 0.0131], ["C", 0.832, 0.4984, 0.0122], ["C", 0.9986, 0.83, 0.0129], ["C", 0.0006, 0.3335, 0.0124], ["Si", 0.1659, 0.6664, 0.0558], ["Si", 0.333, 0.9997, 0.0557], ["Si", 0.1664, 0.1669, 0.0558], ["Si", 0.3332, 0.4999, 0.056], ["Si", 0.4996, 0.8337, 0.0556], ["Si", 0.5001, 0.3331, 0.0556], ["Si", 0.6668, 0.6665, 0.0554], ["Si", 0.8338, 0.0002, 0.0559], ["Si", 0.6674, 0.1663, 0.0553], ["Si", 0.833, 0.4996, 0.055], ["Si", 0.9994, 0.8321, 0.0554], ["Si", 1.0, 0.3333, 0.055], ["C", 0.1667, 0.5, 0.0696], ["C", 0.3333, 0.8333, 0.0696], ["C", 0.1667, 1.0, 0.0696], ["C", 0.3333, 0.3333, 0.0696], ["C", 0.5, 0.6667, 0.0696], ["C", 0.5, 0.1667, 0.0696], ["C", 0.6667, 0.5, 0.0696], ["C", 0.8333, 0.8333, 0.0696], ["C", 0.6667, 1.0, 0.0696], ["C", 0.8333, 0.3333, 0.0696], ["C", 0.0, 0.6667, 0.0696], ["C", 0.0, 0.1667, 0.0696], ["Si", 0.1667, 0.5, 0.1116], ["Si", 0.3333, 0.8333, 0.1116], ["Si", 0.1667, 1.0, 0.1116], ["Si", 0.3333, 0.3333, 0.1116], ["Si", 0.5, 0.6667, 0.1116], ["Si", 0.5, 0.1667, 0.1116], ["Si", 0.6667, 0.5, 0.1116], ["Si", 0.8333, 0.8333, 0.1116], ["Si", 0.6667, 1.0, 0.1116], ["Si", 0.8333, 0.3333, 0.1116], ["Si", 0.0, 0.6667, 0.1116], ["Si", 0.0, 0.1667, 0.1116], ["C", 0.1667, 0.6667, 0.1255], ["C", 0.3333, 0.0, 0.1255], ["C", 0.1667, 0.1667, 0.1255], ["C", 0.3333, 0.5, 0.1255], ["C", 0.5, 0.8333, 0.1255], ["C", 0.5, 0.3333, 0.1255], ["C", 0.6667, 0.6667, 0.1255], ["C", 0.8333, 0.0, 0.1255], ["C", 0.6667, 0.1667, 0.1255], ["C", 0.8333, 0.5, 0.1255], ["C", 0.0, 0.8333, 0.1255], ["C", 0.0, 0.3333, 0.1255], ["Si", 0.1667, 0.6667, 0.1673], ["Si", 0.3333, 0.0, 0.1673], ["Si", 0.1667, 0.1667, 0.1673], ["Si", 0.3333, 0.5, 0.1673], ["Si", 0.5, 0.8333, 0.1673], ["Si", 0.5, 0.3333, 0.1673], ["Si", 0.6667, 0.6667, 0.1673], ["Si", 0.8333, 0.0, 0.1673], ["Si", 0.6667, 0.1667, 0.1673], ["Si", 0.8333, 0.5, 0.1673], ["Si", 0.0, 0.8333, 0.1673], ["Si", 0.0, 0.3333, 0.1673], ["C", 1.0, 0.5, 0.1812], ["C", 0.1667, 0.8333, 0.1812], ["C", 0.0, 0.0, 0.1812], ["C", 0.1667, 0.3333, 0.1812], ["C", 0.3333, 0.6667, 0.1812], ["C", 0.3333, 0.1667, 0.1812], ["C", 0.5, 0.5, 0.1812], ["C", 0.6667, 0.8333, 0.1812], ["C", 0.5, 1.0, 0.1812], ["C", 0.6667, 0.3333, 0.1812], ["C", 0.8333, 0.6667, 0.1812], ["C", 0.8333, 0.1667, 0.1812], ["Si", 1.0, 0.5, 0.2231], ["Si", 0.1667, 0.8333, 0.2231], ["Si", 0.0, 0.0, 0.2231], ["Si", 0.1667, 0.3333, 0.2231], ["Si", 0.3333, 0.6667, 0.2231], ["Si", 0.3333, 0.1667, 0.2231], ["Si", 0.5, 0.5, 0.2231], ["Si", 0.6667, 0.8333, 0.2231], ["Si", 0.5, 1.0, 0.2231], ["Si", 0.6667, 0.3333, 0.2231], ["Si", 0.8333, 0.6667, 0.2231], ["Si", 0.8333, 0.1667, 0.2231], ["C", 0.1667, 0.6667, 0.2371], ["C", 0.3333, 0.0, 0.2371], ["C", 0.1667, 0.1667, 0.2371], ["C", 0.3333, 0.5, 0.2371], ["C", 0.5, 0.8333, 0.2371], ["C", 0.5, 0.3333, 0.2371], ["C", 0.6667, 0.6667, 0.2371], ["C", 0.8333, 0.0, 0.2371], ["C", 0.6667, 0.1667, 0.2371], ["C", 0.8333, 0.5, 0.2371], ["C", 0.0, 0.8333, 0.2371], ["C", 0.0, 0.3333, 0.2371], ["H", 0.1667, 0.6667, 0.2608], ["H", 0.3333, 0.0, 0.2608], ["H", 0.1667, 0.1667, 0.2608], ["H", 0.3333, 0.5, 0.2608], ["H", 0.5, 0.8333, 0.2608], ["H", 0.5, 0.3333, 0.2608], ["H", 0.6667, 0.6667, 0.2608], ["H", 0.8333, 0.0, 0.2608], ["H", 0.6667, 0.1667, 0.2608], ["H", 0.8333, 0.5, 0.2608], ["H", 0.0, 0.8333, 0.2608], ["H", 0.0, 0.3333, 0.2608], ["O", 0.4887, 0.3389, 0.9179], ["Ta", 0.0045, 0.3403, 0.6692], ["O", 0.3091, 0.0318, 0.9158], ["Ta", 0.4851, 0.1617, 0.9369], ["O", 0.1314, 0.4184, 0.6988], ["O", 0.0566, 0.8515, 0.8293], ["O", 0.8915, 0.7829, 0.7613], ["Ta", 0.4718, 0.3929, 0.7264], ["O", 0.4946, 0.5553, 0.7013], ["O", 0.7257, 0.7749, 0.9168], ["O", 0.8383, 0.3175, 0.6961], ["O", 0.4508, 0.5352, 0.8222], ["O", 0.3048, 0.6387, 0.7656], ["O", 0.6813, 0.5875, 0.8771], ["Ta", 0.9924, 0.7949, 0.6705], ["O", 0.1091, 0.5553, 0.905], ["O", 0.6951, 0.5223, 0.7389], ["O", 0.0141, 0.7974, 0.9145], ["Ta", 0.2608, 0.5973, 0.8727], ["O", 0.9781, 0.9758, 0.6441], ["O", 0.3235, 0.1641, 0.9639], ["O", 0.9496, 0.145, 0.6963], ["O", 0.352, 0.2118, 0.8027], ["Ta", 0.8175, 0.6646, 0.919], ["O", 0.8994, 0.5964, 0.6834], ["O", 0.3608, 0.803, 0.9139], ["La", 0.8794, 0.3356, 0.925], ["O", 0.0121, 0.5124, 0.9621], ["O", 0.4814, 0.4944, 0.7626], ["O", 0.4883, 0.4978, 0.9643], ["O", 0.8427, 0.689, 0.6413], ["O", 0.2762, 0.7953, 0.8625], ["O", 0.0495, 0.3795, 0.7532], ["O", 0.3368, 0.5252, 0.911], ["O", 0.4602, 0.2287, 0.7471], ["O", 0.0929, 0.8266, 0.7092], ["O", 0.4489, 0.9453, 0.7553], ["O", 0.4917, 0.0209, 0.9632], ["Ta", 0.6066, 0.6568, 0.8457], ["O", 0.1929, 0.3787, 0.8005], ["O", 0.6532, 0.3099, 0.9628], ["O", 0.6105, 0.1982, 0.7917], ["O", 0.1892, 0.3465, 0.9635], ["La", 0.5582, 0.9656, 0.8654], ["O", 0.468, 0.7006, 0.8668], ["O", 0.59, 0.3548, 0.6965], ["O", 0.7174, 0.6543, 0.8081], ["Ta", 0.6754, 0.6493, 0.7682], ["Ta", 0.4065, 0.0981, 0.7785], ["O", 0.2039, 0.9586, 0.7658], ["Ta", 0.8045, 0.46, 0.7109], ["Ta", 0.4932, 0.6873, 0.6726], ["O", 0.1467, 0.8367, 0.6436], ["Ta", 0.8019, 0.9676, 0.9334], ["O", 0.2061, 0.2095, 0.9166], ["O", 0.7853, 0.4768, 0.9093], ["O", 0.1746, 0.5935, 0.8301], ["O", 0.5069, 0.0206, 0.643], ["Ta", 0.1922, 0.7961, 0.8246], ["O", 0.8469, 0.1517, 0.9619], ["O", 0.0031, 0.1044, 0.7602], ["Ta", 0.2927, 0.3199, 0.8293], ["O", 0.6728, 0.8557, 0.9653], ["O", 0.6666, 0.8329, 0.6425], ["O", 0.0033, 0.4822, 0.6436], ["O", 0.4349, 0.0617, 0.6986], ["O", 0.7774, 0.1344, 0.8366], ["O", 0.922, 0.3968, 0.8021], ["O", 0.1111, 0.6919, 0.7854], ["O", 0.5649, 0.1867, 0.8518], ["O", 0.3166, 0.6613, 0.9652], ["Ta", 0.073, 0.243, 0.7318], ["O", 0.0033, 0.9951, 0.964], ["O", 0.6235, 0.7897, 0.7583], ["O", 0.644, 0.877, 0.693], ["O", 0.6717, 0.3205, 0.6435], ["O", 0.7757, 0.4289, 0.8509], ["Ta", 0.7451, 0.2759, 0.8227], ["O", 0.2241, 0.4203, 0.8596], ["Ta", 0.1203, 0.4966, 0.7883], ["O", 0.1411, 0.3222, 0.6435], ["O", 0.3525, 0.6788, 0.6447], ["O", 0.9679, 0.012, 0.9098], ["O", 0.7126, 0.8563, 0.8401], ["O", 0.2636, 0.2845, 0.7244], ["O", 0.8426, 0.1481, 0.6443], ["Ta", 0.8194, 0.9754, 0.6723], ["O", 0.3678, 0.9494, 0.8124], ["O", 0.6163, 0.2011, 0.9056], ["O", 0.3425, 0.166, 0.6449], ["O", 0.8218, 0.6579, 0.9614], ["O", 0.1216, 0.1523, 0.8385], ["Ta", 0.344, 0.3921, 0.934], ["O", 0.3829, 0.7234, 0.7041], ["O", 0.4452, 0.3467, 0.859], ["O", 0.7267, 0.0413, 0.9075], ["La", 0.9455, 0.983, 0.8115], ["Ta", 0.4977, 0.1685, 0.6669], ["Ta", 0.4474, 0.7822, 0.743], ["O", 0.9556, 0.5704, 0.7387], ["Ta", 0.1309, 0.0186, 0.9295], ["O", 0.1713, 0.8301, 0.9627], ["O", 0.8767, 0.8581, 0.6919], ["Ta", 0.2102, 0.6992, 0.937], ["O", 0.5034, 0.5443, 0.6444], ["Ta", 0.608, 0.354, 0.8766], ["Ta", 0.0569, 0.7776, 0.75]]}, "definitions": "The barrier for holes is the channel's valence edge less the insulator's, and that for electrons is the insulator's conduction edge less the channel's. By our own rule, the glass's valence edge passes over one filled level for every 20 anions, which in oxides usually puts it 0.2 to 0.7 eV under the highest, and with nitrogen can put it further. Its conduction edge passes over up to as many empty levels that are spread over fewer than ten atoms.", "run_times": ["r²SCAN and HSE06 on the channel's crystal (8 atoms): 8 s on 16 vCPUs (Intel Xeon).", "melt, quench and vibrations of the glass with PET-MAD, 6 runs (102 atoms): 1,970 to 2,643 s each on 4 vCPUs (AMD EPYC).", "r²SCAN relaxation of the glass in the DFT code, 6 runs (102 atoms): 142 to 890 s each on 16 vCPUs (AMD EPYC, Intel Xeon).", "levels of the glass in the DFT code, once with HSE06 and twice with dielectric-dependent PBE0, 6 runs (102 atoms): 246 to 553 s each on 16 vCPUs (AMD EPYC).", "melt and quench of the insulator on the channel with PET-MAD, 10 runs (275 atoms): 1,286 to 1,705 s each on 16 vCPUs (AMD EPYC).", "r²SCAN relaxation of the stack in the DFT code, 10 runs (371 atoms): 244 to 424 s each on 16 vCPUs (AMD EPYC, Intel Xeon)."]}